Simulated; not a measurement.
{"formula": "C14H14O4", "space_group": "P-1", "property": "relaxed structure and formation energy", "method": {"name": "r²SCAN+rVV10", "program": "dft", "known_error": "On molecular and organic crystals with hydrogen in our tests, none with a Hubbard U, it put 14 formation energies 0.1 eV per atom below their measured enthalpies, and made volumes 5% too small, on average. Its competing phases and elements may have used any of our builds. Put on one zero, their energies agreed within 0.13 meV per atom in nine of ten, but about one magnetic run in fifty ended in another state."}, "notes": ["The hull is built from a list of measured and predicted phases of these elements, in the same method. Most of those were relaxed by a learned potential and then loosely by DFT, which in a few left the potential's cell as it was.", "The formation energy leaves out zero-point energy, which matters with so much hydrogen.", "The cohesive energy is relative to free atoms, and not to free molecules.", "An organic compound can lie far above the hull and still keep, since its bonds change only over high barriers.", "The groups are judged by their atoms' distances, and leave out bonds to metals.", "A label such as C1 counts that element's sites, in the structure's order.", "The formation energy is relative to graphite, H₂ molecules and O₂ molecules.", "Our list of phases has no other structure of this formula, so none was compared.", "In a crystal of molecules, the gap in r²SCAN+rVV10 was typically 35 to 45% narrower than by G₀W₀ in our tests."], "structure": {"cell": {"a": 7.919, "b": 8.597, "c": 8.665, "alpha": 86.04, "beta": 70.84, "gamma": 80.84}, "sites": [["C", "2i", 0.0144, 0.4974, 0.2347], ["C", "2i", 0.022, 0.7824, 0.6907], ["C", "2i", 0.0526, 0.0469, 0.2769], ["C", "2i", 0.0751, 0.3372, 0.2023], ["C", "2i", 0.1041, 0.6105, 0.132], ["C", "2i", 0.1218, 0.8847, 0.7591], ["C", "2i", 0.2036, 0.3081, 0.5995], ["C", "2i", 0.2188, 0.0114, 0.1392], ["C", "2i", 0.2258, 0.2909, 0.0659], ["C", "2i", 0.2541, 0.5655, 0.9957], ["C", "2i", 0.2908, 0.9254, 0.6441], ["C", "2i", 0.2943, 0.1255, 0.0383], ["C", "2i", 0.3142, 0.4073, 0.9612], ["C", "2i", 0.466, 0.5329, 0.2882], ["H", "2i", 0.0319, 0.967, 0.3813], ["H", "2i", 0.0564, 0.7346, 0.1541], ["H", "2i", 0.0954, 0.7495, 0.5653], ["H", "2i", 0.1045, 0.2491, 0.5724], ["H", "2i", 0.114, 0.8674, 0.8858], ["H", "2i", 0.2409, 0.2479, 0.7016], ["H", "2i", 0.2834, 0.8898, 0.1228], ["H", "2i", 0.3233, 0.3051, 0.4918], ["H", "2i", 0.3225, 0.6556, 0.9178], ["H", "2i", 0.362, 0.5989, 0.3866], ["H", "2i", 0.415, 0.0949, 0.9359], ["H", "2i", 0.404, 0.4538, 0.2365], ["H", "2i", 0.4315, 0.5353, 0.6649], ["H", "2i", 0.4732, 0.033, 0.3744], ["O", "2i", 0.137, 0.4695, 0.6334], ["O", "2i", 0.309, 0.958, 0.4987], ["O", "2i", 0.4207, 0.9237, 0.7083], ["O", "2i", 0.4563, 0.3531, 0.8294]], "relaxed_in": "r²SCAN+rVV10", "before_relaxation": {"source": "a measured one from the Crystallography Open Database", "space_group": "P-1", "cell": {"a": 7.994, "b": 8.724, "c": 8.931, "alpha": 85.78, "beta": 70.32, "gamma": 81.37}, "sites": [["C", "2i", 0.0182, 0.4918, 0.2285], ["C", "2i", 0.0196, 0.7842, 0.694], ["C", "2i", 0.054, 0.0476, 0.275], ["C", "2i", 0.0776, 0.3342, 0.1979], ["C", "2i", 0.107, 0.6033, 0.1257], ["C", "2i", 0.1192, 0.8864, 0.7574], ["C", "2i", 0.1923, 0.3173, 0.6038], ["C", "2i", 0.2181, 0.0131, 0.1383], ["C", "2i", 0.2253, 0.2888, 0.0647], ["C", "2i", 0.254, 0.5592, 0.9921], ["C", "2i", 0.2877, 0.9284, 0.6433], ["C", "2i", 0.2927, 0.1251, 0.0382], ["C", "2i", 0.3131, 0.404, 0.9607], ["C", "2i", 0.4652, 0.5385, 0.2846], ["H", "2i", 0.0398, 0.9795, 0.3695], ["H", "2i", 0.0665, 0.708, 0.144], ["H", "2i", 0.0788, 0.7539, 0.5838], ["H", "2i", 0.0989, 0.2659, 0.5886], ["H", "2i", 0.1145, 0.8715, 0.8684], ["H", "2i", 0.2318, 0.2649, 0.6904], ["H", "2i", 0.27, 0.9084, 0.1207], ["H", "2i", 0.2934, 0.3119, 0.5054], ["H", "2i", 0.3125, 0.6371, 0.9243], ["H", "2i", 0.3739, 0.5977, 0.3693], ["H", "2i", 0.3929, 0.0966, 0.9495], ["H", "2i", 0.4099, 0.4681, 0.2397], ["H", "2i", 0.4434, 0.5211, 0.6746], ["H", "2i", 0.4941, 0.045, 0.3611], ["O", "2i", 0.1299, 0.4765, 0.6394], ["O", "2i", 0.3057, 0.9618, 0.5035], ["O", "2i", 0.4158, 0.9262, 0.7055], ["O", "2i", 0.4551, 0.349, 0.8314]]}}, "values": {"formation_energy_eV_per_atom": -0.238, "energy_above_hull_meV_per_atom": 222, "cohesive_energy_eV_per_atom": 4.99, "band_gap_eV": 2.73, "gap_is_direct": false, "least_direct_gap_eV": 2.8, "density_g_per_cm3": 1.49, "volume_Å3_per_atom": 8.59, "magnetic_order": "none", "covalent_groups_of_non_metals_per_formula_unit": {"C14H14O4": 1}, "dimensions_of_bonding": 0, "is_polar": false, "nearest_neighbours_Å": {"H–O": 1.01, "C–H": 1.08, "C–O": 1.24, "C–C": 1.34}, "neighbours": {"C1 and C13": "1 O at 1.36 Å and 2 C at 1.39 to 1.41 Å", "C2, C3 and C6": "1 H at 1.08 Å and 3 C at 1.46 to 1.53 Å", "C4 and C9": "3 C at 1.40 to 1.47 Å", "C5, C8, C10 and C12": "1 H at 1.08 to 1.09 Å and 2 C at 1.34 to 1.46 Å (C–C–C 120 to 123°)", "C7 and C14": "3 H at 1.09 to 1.10 Å and 1 O at 1.42 Å", "C11": "2 O at 1.24 and 1.32 Å (123° apart) and 1 C at 1.46 Å", "H1, H2, H3, H4, H5, H6, H7, H8, H9, H10, H11, H12 and H13": "1 C at 1.08 to 1.10 Å", "H14": "1 O at 1.01 Å, facing 1 O at 1.59 Å (O–H···O 177°)", "O1 and O4": "2 C at 1.36 to 1.42 Å (117° apart)", "O2": "1 C at 1.24 Å", "O3": "1 H at 1.01 Å and 1 C at 1.32 Å"}, "lowest_mixture_of_other_formulas": [{"formula": "C", "share_of_atoms": 0.391}, {"formula": "H2O", "space_group": "R-3", "share_of_atoms": 0.375, "formation_energy_eV_per_atom": -1.067, "structure_is_from": "the Materials Project"}, {"formula": "CH4", "space_group": "I-43m", "share_of_atoms": 0.234, "formation_energy_eV_per_atom": -0.258, "structure_is_from": "the Materials Project"}], "energy_above_that_mixture_meV_per_atom": 222}, "measured": ["Measured at 123 K: a = 7.994 Å, b = 8.724 Å, c = 8.931 Å, α = 85.78°, β = 70.32° and γ = 81.37° (Journal of the American Chemical Society, 2012; COD 4118857). The relaxed volume is 5.1% smaller. In the measured cell, the relaxed fractional coordinates put every atom but H within 0.11 Å of its measured place, and every H within 0.25 Å. A measured place of H is often rough, above all where it was found with X-rays, which hardly see H and put it too near the atom that it is bonded to."], "notes_on_the_results": {"notes": ["DFT reaches this structure both by itself and after a learned potential has taken the relaxation's first steps. No distortion of lower symmetry was looked for, except any that an order of spins or orbitals brings, so the crystal may be unstable against one.", "Its volume ends 5% smaller than in the measured structure from which it began. The calculation leaves out thermal and zero-point expansion.", "The strongest bonds, judged by their lengths, form separate C₁₄H₁₄O₄ groups, and the shortest contact between those is H–O at 1.59 Å. Between atoms other than H it is O–O at 2.60 Å.", "No moments survive from a start with parallel spins.", "The band gap is indirect, from the zone-boundary point k = (0.5, 0.5, 0) to Γ. The least direct gap lies at the zone-boundary point k = (0.5, 0.5, 0). Here k is in the reciprocal axes of the conventional cell."]}, "run_times": {"relaxation_and_ground_state": ["The learned potential PET-MAD, first guess at the structure, which DFT may not use (64 atoms): 55 s on 4 vCPUs (AMD EPYC).", "r²SCAN+rVV10 single point, 2 runs (64 atoms, spin-polarised): 13 s (18 k-points) and 16 s (3×3×3 k-mesh) on 16 vCPUs (AMD EPYC).", "r²SCAN+rVV10 relaxation, 4 runs (64 atoms): from 11 s (3×3×3 k-mesh, 2 steps) to 37 s (18 k-points, 15 steps) on 16 vCPUs (AMD EPYC), summing to 91 s.", "r²SCAN+rVV10 single point with band energies, 3 runs (64 atoms, 3×3×3 k-mesh): from 12 s (bands at 15 k-points) to 38 s (bands at 107 k-points) on 16 vCPUs (AMD EPYC), summing to 69 s.", "Together these used 54 vCPU-minutes."]}}